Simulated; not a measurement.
{"formula": "C15H13F", "space_group": "Cc", "property": "orbital make-up of the electronic states", "method": {"name": "r²SCAN+rVV10, with Löwdin's projections of the states", "program": "our DFT code", "known_error": "In our tests on 61 crystals, our DFT code and VASP agreed within 0.05 eV on a centre and 1 point on a share nine times in ten, but another choice of orbitals often changes a share by 10 to 60% of itself, and typically moves a centre by 0.1 eV, or by 0.3 for an early metal's d and 0.7 for a metal's p."}, "notes": ["Our DFT code projects the states on free atoms' orbitals, made orthogonal by Löwdin's method, and our own script averages over energy, so counts and shares are approximate.", "A shell's centre is the mean energy of the middle 80% of its filled states, over all its element's atoms, and its marks are the means around their 10% and 90% points. Its count includes its share of the bonds, so a formally empty shell has one too.", "What a shell has below the lowest energy that is counted, as in the 2s bands of N, O and F, is left out, so its count can be short.", "Energies are from the valence-band top, and states are counted down to −12 eV. A shell may have gaps between its marks, so its centre is a mean and needn't be a level. Weight in a distant band can pull a mark far out, and the centre too.", "The shares of the highest filled and the lowest empty state are means over any states that are degenerate with them. Those within 0.3 eV can differ, since a flatter band nearby can outweigh that state.", "The rest of the states lies in shells that aren't named, such as most elements' outer s, or in no orbital, as between the atoms.", "The remaining notes are on the crystal's structure and ground state.", "In a crystal of molecules, the gap in r²SCAN+rVV10 was typically 35 to 45% narrower than by G₀W₀ in our tests."], "structure": {"cell": {"a": 7.68, "b": 17.236, "c": 8.01, "beta": 92.86}, "sites": [["C", "4a", 0, 0.0322, 0], ["C", "4a", 0.0069, 0.2703, 0.5576], ["C", "4a", 0.0523, 0.0901, 0.1128], ["C", "4a", 0.1819, 0.2661, 0.5575], ["C", "4a", 0.2371, 0.1378, 0.7001], ["C", "4a", 0.2416, 0.3942, 0.4235], ["C", "4a", 0.2718, 0.1904, 0.5732], ["C", "4a", 0.291, 0.3361, 0.5386], ["C", "4a", 0.3241, 0.0671, 0.7116], ["C", "4a", 0.3456, 0.4591, 0.4036], ["C", "4a", 0.3718, 0.291, 0.0524], ["C", "4a", 0.3987, 0.1708, 0.4608], ["C", "4a", 0.4499, 0.3443, 0.6307], ["C", "4a", 0.4456, 0.0472, 0.596], ["C", "4a", 0.4832, 0.0997, 0.4706], ["H", "4a", 0.0118, 0.5084, 0.1038], ["H", "4a", 0.0791, 0.4145, 0.8805], ["H", "4a", 0.0804, 0.0188, 0.4859], ["H", "4a", 0.1743, 0.0848, 0.1859], ["H", "4a", 0.1223, 0.3877, 0.3472], ["H", "4a", 0.1433, 0.1525, 0.792], ["H", "4a", 0.2793, 0.2795, 0.9469], ["H", "4a", 0.2969, 0.2904, 0.1651], ["H", "4a", 0.2977, 0.028, 0.813], ["H", "4a", 0.3077, 0.5024, 0.3105], ["H", "4a", 0.4306, 0.212, 0.3648], ["H", "4a", 0.4273, 0.3485, 0.0385], ["H", "4a", 0.4933, 0.2989, 0.717], ["F", "4a", 0.4316, 0.1583, 0.058]], "relaxed_in": "r²SCAN+rVV10", "starting_structure": "a measured one from the Crystallography Open Database"}, "values": {"filled_shells": {"C 2p": {"electrons_per_atom": 2.9, "centre_eV": -4.64, "lower_mark_eV": -9.2, "upper_mark_eV": -1.0}, "H 1s": {"electrons_per_atom": 0.7, "centre_eV": -5.57, "lower_mark_eV": -9.5, "upper_mark_eV": -3.0}, "F 2p": {"electrons_per_atom": 5.3, "centre_eV": -5.9, "lower_mark_eV": -9.2, "upper_mark_eV": -3.3}}, "shares_within_0.3_eV_of_the_valence_band_top_percent": {"C 2p": 89, "F 2p": 6, "H 1s": 4, "the rest": 1}, "shares_within_0.3_eV_of_the_conduction_band_bottom_percent": {"C 2p": 88, "H 1s": 4, "F 2p": 2, "the rest": 6}, "shares_of_the_highest_filled_state_percent": {"C 2p": 89, "F 2p": 6, "H 1s": 3, "the rest": 1}, "shares_of_the_lowest_empty_state_percent": {"C 2p": 88, "H 1s": 4, "F 2p": 2, "the rest": 7}}, "ground_state": {"method": "r²SCAN+rVV10", "program": "our DFT code", "energy_above_hull_meV_per_atom": 170, "magnetic_order": "none"}, "notes_on_the_results": {"notes": ["The remaining notes are on the crystal's structure and ground state.", "Its volume ends 6% smaller than in the measured structure from which it began. The calculation leaves out thermal and zero-point expansion."]}, "run_times": {"this_property": ["Our DFT code, r²SCAN+rVV10 single point with density of states (58 atoms, 48 k-points, 448-point k-mesh for the density of states): 6.0 min on 16 vCPUs (Intel Xeon)."]}}